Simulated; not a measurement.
{"series": "Selective deposition: H₂ [hydrogen] on what each precursor leaves on amorphous Ta₂O₅ with 4.7 OH per nm²", "what_changes": "the precursor", "about": "These values are gathered from the members' own records, and the series may have further members that aren't given here. A pair of members is compared in the methods that have both. The methods disagree on it if two put it in opposite orders, each by more than any stated margin, and it's otherwise too close to tell if one is within that margin. Signs are counted likewise. A percentage is null where the mean size is within the margin. Agreement between methods doesn't show that they're right.", "quantities": [{"quantity": "the whole molecule's adsorption energy, in eV", "methods_and_checks": ["Plane-wave PAW DFT on slabs in the DFT code. Learned potentials proposed the structures, r²SCAN+rVV10 converged them, and any other method is a single point on those. Energies have no zero-point terms. The fastest of the searched reactions is taken for each member, by transition-state theory at 250 °C and 10 Pa, so its sort can change along the series. No rate can exceed the gas's collisions with a site. A star marks what is bound to the surface, and an amorphous face is one small patch, whose sites may not be typical. A product can fall back until its by-product leaves, or until a further step uses it up, which is assumed to take a second. An H atom that splits off an arriving molecule on a metal is assumed not to return. This method's transition states missed our check against measurements: r²SCAN+rVV10 put 18 of 19, mostly of small molecules on silicon and metals, lower against the gas than experiments do, and was off by 0.38 eV on average (76% of their mean size, or 3.7 decades in a rate at 250 °C), and rev-vdW-DF2 by 0.30 eV (59%). A second check judged r²SCAN+rVV10's mean errors by pass marks that we fixed beforehand. Its measurements are mostly of small molecules, and its desorptions mostly of weakly bound ones, near 200 K. The 55 free-energy barriers to desorption from metals were 22% off, mostly too high, which passes, but is no better than guessing one value for all (rev-vdW-DF2 was 30% off, mostly too low, and misses). Without Au and Ag r²SCAN+rVV10's error is 32%, which would miss. The 31 on bare oxides and graphite were 18% off, which passes (rev-vdW-DF2 was 29% off, and misses). The 20 prefactors of desorption were 1.5 decades off, mostly too high, which only just passes, but is no better than guessing one value for all. The 16 free-energy barriers to a first reaction on metals were 26% off, mostly too low, which misses (rev-vdW-DF2 was 26% off, mostly too low, and misses). The 14 free-energy barriers to a layer's decomposition on metals were 51% off, mostly too high, which misses, and is no better than guessing one value for all (rev-vdW-DF2 was 50% off, and misses). The worst was four times too high, in a perfect layer that left its fragments no free site, and 3 more layers gave no value. The 10 chances that a precursor reacts at a collision were 4.2 decades off, too high in 8, which misses, and is no better than guessing one value for all (rev-vdW-DF2 was 4.0 decades off, too high in 8, and misses). About half of those references are our estimates from the dose that saturates a face, whereas the calculation is for its best site. The 12 chances that H₂ or CH₄ reacts at a collision with a metal were 1.6 decades off, too high in 12, which passes (rev-vdW-DF2 was 1.0 decades off, too high in 10, and passes). The 43 full layers' densities were 27% off, which misses. On metals the outcome was right for 42 of 43 molecules that react on heating, and 18 of 27 that leave whole, which misses. Another 5 of its slowest cases hadn't ended. No rate was checked for a precursor of Mo, Ru or Hf, on a native oxide, or for any precursor on a layer. These are calculated steps on ideal slabs, and no forecast of whether or where a film grows, even where the methods agree. A rule that we built on such steps called 22 of 50 published cases of selective deposition rightly (44%), where always saying “no selectivity” gets 25."], "members": [{"member": "Mo(CO)₆ [hexacarbonylmolybdenum]", "note": "D3's coefficients for Mo switch near these structures, by a step of about 0.08 eV for each such atom, so HSE06-D3(BJ)'s values are less sure. The fragment is taken as given. By r²SCAN+rVV10 at 250 °C and 10 Pa it forms at 10^-5.0 s⁻¹ for each site.", "r²SCAN+rVV10": -0.12, "rev-vdW-DF2": -0.1, "optB88-vdW": -0.16, "HSE06-D3(BJ)": -0.14, "ωB97M-V": -0.18}, {"member": "Mo(C₆H₆)₂ [bis(benzene)molybdenum]", "note": "The fragment is taken as given. By r²SCAN+rVV10 at 250 °C and 10 Pa it forms at 10^-1.4 s⁻¹ for each site, and falls back at 10^2.0 s⁻¹.", "r²SCAN+rVV10": -0.07, "rev-vdW-DF2": -0.07, "optB88-vdW": -0.1, "HSE06-D3(BJ)": -0.1, "ωB97M-V": -0.09}, {"member": "Mo(MeCp)(CO)₂(NO) [dicarbonyl(methylcyclopentadienyl)(nitrosyl)molybdenum]", "note": "D3's coefficients for Mo switch near these structures, by a step of about 0.11 eV for each such atom, so HSE06-D3(BJ)'s values are less sure. The fragment is taken as given. By r²SCAN+rVV10 at 250 °C and 10 Pa it forms at 10^-1.0 s⁻¹ for each site. That first reaction has doubts of its own.", "r²SCAN+rVV10": -0.08, "rev-vdW-DF2": -0.08, "optB88-vdW": -0.11, "HSE06-D3(BJ)": -0.11, "ωB97M-V": -0.1}, {"member": "Mo(NMe₂)₄ [tetrakis(dimethylamido)molybdenum]", "note": "The bound molecule has a bond far longer than in the gas (H–H, by 27%), so it's only loosely called whole. D3's coefficients for Mo switch near these structures, by a step of about 0.09 eV for each such atom, so HSE06-D3(BJ)'s values are less sure. The fragment is taken as given. By r²SCAN+rVV10 at 250 °C and 10 Pa it forms at 10^4.1 s⁻¹ for each site.", "rev-vdW-DF2": -0.16, "optB88-vdW": -0.13, "HSE06-D3(BJ)": 0.01}, {"member": "Mo(NtBu)₂(NMe₂)₂ [bis(tert-butylimido)bis(dimethylamido)molybdenum]", "note": "D3's coefficients for Mo switch near these structures, by a step of about 0.10 eV for each such atom, so HSE06-D3(BJ)'s values are less sure. The fragment is taken as given. By r²SCAN+rVV10 at 250 °C and 10 Pa it forms at 10^4.1 s⁻¹ for each site.", "r²SCAN+rVV10": -0.12, "rev-vdW-DF2": -0.11, "optB88-vdW": -0.15, "HSE06-D3(BJ)": -0.15, "ωB97M-V": -0.14}, {"member": "Mo(cht)(CO)₃ [tricarbonyl(cycloheptatriene)molybdenum]", "note": "The fragment is taken as given. By r²SCAN+rVV10 at 250 °C and 10 Pa it forms at 10^-4.8 s⁻¹ for each site.", "r²SCAN+rVV10": -0.14, "rev-vdW-DF2": -0.1, "optB88-vdW": -0.13, "HSE06-D3(BJ)": -0.15, "ωB97M-V": -0.16}, {"member": "MoCl₅ [molybdenum pentachloride]", "note": "The fragment is taken as given. By r²SCAN+rVV10 at 250 °C and 10 Pa it forms at 10^4.1 s⁻¹ for each site. That first reaction has doubts of its own.", "r²SCAN+rVV10": -0.1, "rev-vdW-DF2": -0.08, "optB88-vdW": -0.13, "HSE06-D3(BJ)": -0.14, "ωB97M-V": -0.11}, {"member": "MoCp₂H₂ [bis(cyclopentadienyl)dihydridomolybdenum]", "note": "The fragment is taken as given. By r²SCAN+rVV10 at 250 °C and 10 Pa it forms at 10^-2.0 s⁻¹ for each site. That first reaction has doubts of its own.", "r²SCAN+rVV10": -0.08, "rev-vdW-DF2": -0.06, "optB88-vdW": -0.09, "HSE06-D3(BJ)": -0.11, "ωB97M-V": -0.1}, {"member": "MoF₆ [molybdenum hexafluoride]", "note": "The fragment is taken as given. By r²SCAN+rVV10 at 250 °C and 10 Pa it forms at 10^2.7 s⁻¹ for each site. That first reaction has doubts of its own.", "r²SCAN+rVV10": -0.08, "rev-vdW-DF2": -0.08, "optB88-vdW": -0.1, "HSE06-D3(BJ)": -0.11, "ωB97M-V": -0.09}, {"member": "MoOCl₄ [tetrachlorooxomolybdenum]", "note": "The fragment is taken as given. By r²SCAN+rVV10 at 250 °C and 10 Pa it forms at 10^4.2 s⁻¹ for each site. That first reaction has doubts of its own.", "r²SCAN+rVV10": -0.08, "rev-vdW-DF2": -0.08, "optB88-vdW": -0.1, "HSE06-D3(BJ)": -0.11, "ωB97M-V": -0.09}, {"member": "MoOF₄ [tetrafluorooxomolybdenum]", "note": "The fragment is taken as given. By r²SCAN+rVV10 at 250 °C and 10 Pa it forms at 10^4.2 s⁻¹ for each site. That first reaction has doubts of its own.", "r²SCAN+rVV10": -0.06, "rev-vdW-DF2": -0.07, "optB88-vdW": -0.1, "HSE06-D3(BJ)": -0.08, "ωB97M-V": -0.08}, {"member": "MoO₂Br₂ [dibromodioxomolybdenum]", "note": "The fragment is taken as given. By r²SCAN+rVV10 at 250 °C and 10 Pa it forms at 10^4.1 s⁻¹ for each site. That first reaction has doubts of its own.", "r²SCAN+rVV10": -0.1, "rev-vdW-DF2": -0.1, "optB88-vdW": -0.14, "HSE06-D3(BJ)": -0.13, "ωB97M-V": -0.12}, {"member": "MoO₂Cl₂ [dichlorodioxomolybdenum]", "note": "D3's coefficients for Mo switch near these structures, by a step of about 0.08 eV for each such atom, so HSE06-D3(BJ)'s values are less sure. The fragment is taken as given. By r²SCAN+rVV10 at 250 °C and 10 Pa it forms at 10^4.2 s⁻¹ for each site. That first reaction has doubts of its own.", "r²SCAN+rVV10": -0.06, "rev-vdW-DF2": -0.06, "optB88-vdW": -0.07, "HSE06-D3(BJ)": -0.09, "ωB97M-V": -0.05}, {"member": "Ru(EtCp)(NC₄H₄) [(ethylcyclopentadienyl)(pyrrolyl)ruthenium]", "note": "The fragment is taken as given. By r²SCAN+rVV10 at 250 °C and 10 Pa it forms at 10^0.1 s⁻¹ for each site. That first reaction has doubts of its own.", "r²SCAN+rVV10": -0.41, "rev-vdW-DF2": -0.31, "optB88-vdW": -0.3, "HSE06-D3(BJ)": -0.38, "ωB97M-V": -0.45}, {"member": "Ru(EtCp)(dmpd) [(2,4-dimethylpentadienyl)(ethylcyclopentadienyl)ruthenium]", "note": "The bound molecule has a bond far longer than in the gas (H–H, by 24%), so it's only loosely called whole. The fragment is taken as given. By r²SCAN+rVV10 at 250 °C and 10 Pa it forms at 10^-4.1 s⁻¹ for each site. That first reaction has doubts of its own.", "r²SCAN+rVV10": -0.5, "rev-vdW-DF2": -0.37, "optB88-vdW": -0.37, "HSE06-D3(BJ)": -0.51, "ωB97M-V": -0.55}, {"member": "Ru(EtCp)₂ [bis(ethylcyclopentadienyl)ruthenium]", "note": "The bound molecule has a bond far longer than in the gas (H–H, by 23%), so it's only loosely called whole. The fragment is taken as given. By r²SCAN+rVV10 at 250 °C and 10 Pa it forms at 10^-4.5 s⁻¹ for each site.", "r²SCAN+rVV10": -0.51, "rev-vdW-DF2": -0.37, "optB88-vdW": -0.39, "HSE06-D3(BJ)": -0.52, "ωB97M-V": -0.55}, {"member": "Ru(acac)₂(CO)₂ [bis(acetylacetonato)dicarbonylruthenium]", "note": "D3's coefficients for Ru switch near these structures, by a step of about 0.11 eV for each such atom, so HSE06-D3(BJ)'s values are less sure. The fragment is taken as given. By r²SCAN+rVV10 at 250 °C and 10 Pa it forms at 10^-1.5 s⁻¹ for each site. That first reaction has doubts of its own.", "r²SCAN+rVV10": -0.09, "rev-vdW-DF2": -0.08, "optB88-vdW": -0.12, "HSE06-D3(BJ)": -0.11, "ωB97M-V": -0.1}, {"member": "Ru(chd)(CO)₃ [tricarbonyl(1,3-cyclohexadiene)ruthenium]", "note": "The fragment is taken as given. By r²SCAN+rVV10 at 250 °C and 10 Pa it forms at 10^-6.8 s⁻¹ for each site. That first reaction has doubts of its own.", "r²SCAN+rVV10": -0.1, "rev-vdW-DF2": -0.08, "optB88-vdW": -0.11, "HSE06-D3(BJ)": -0.12, "ωB97M-V": -0.11}, {"member": "Ru(cymene)(chd) [(1,3-cyclohexadiene)(p-cymene)ruthenium]", "note": "The fragment is taken as given. By r²SCAN+rVV10 at 250 °C and 10 Pa it forms at 10^2.0 s⁻¹ for each site, and falls back at 10^9.0 s⁻¹.", "r²SCAN+rVV10": -0.14, "rev-vdW-DF2": -0.12, "optB88-vdW": -0.16, "HSE06-D3(BJ)": -0.15, "ωB97M-V": -0.16}, {"member": "Ru(dmbd)(CO)₃ [tricarbonyl(2,3-dimethylbutadiene)ruthenium]", "note": "D3's coefficients for Ru switch near these structures, by a step of about 0.09 eV for each such atom, so HSE06-D3(BJ)'s values are less sure. The fragment is taken as given. By r²SCAN+rVV10 at 250 °C and 10 Pa it forms at 10^0.2 s⁻¹ for each site, and falls back at 10^4.7 s⁻¹. That first reaction has doubts of its own.", "r²SCAN+rVV10": -0.11, "rev-vdW-DF2": -0.11, "optB88-vdW": -0.15, "HSE06-D3(BJ)": -0.14, "ωB97M-V": -0.14}, {"member": "Ru(dmpd)₂ [bis(2,4-dimethylpentadienyl)ruthenium]", "note": "The fragment is taken as given. By r²SCAN+rVV10 at 250 °C and 10 Pa it forms at 10^4.0 s⁻¹ for each site. That first reaction has doubts of its own.", "r²SCAN+rVV10": -0.44, "rev-vdW-DF2": -0.35, "optB88-vdW": -0.35, "HSE06-D3(BJ)": -0.43, "ωB97M-V": -0.48}, {"member": "RuCpEt(CO)₂ [dicarbonyl(cyclopentadienyl)(ethyl)ruthenium]", "note": "D3's coefficients for Ru switch near these structures, by a step of about 0.10 eV for each such atom, so HSE06-D3(BJ)'s values are less sure. The fragment is taken as given. By r²SCAN+rVV10 at 250 °C and 10 Pa it forms at 10^-1.4 s⁻¹ for each site.", "r²SCAN+rVV10": -0.08, "rev-vdW-DF2": -0.07, "optB88-vdW": -0.1, "HSE06-D3(BJ)": -0.1, "ωB97M-V": -0.1}, {"member": "RuCp₂ [bis(cyclopentadienyl)ruthenium]", "note": "The bound molecule has a bond far longer than in the gas (H–H, by 21%), so it's only loosely called whole. The fragment is taken as given. By r²SCAN+rVV10 at 250 °C and 10 Pa it forms at 10^-7.0 s⁻¹ for each site.", "r²SCAN+rVV10": -0.51, "rev-vdW-DF2": -0.37, "optB88-vdW": -0.37, "HSE06-D3(BJ)": -0.51, "ωB97M-V": -0.55}]}, {"quantity": "the energy of the fastest reaction's top, from the reactants, in eV"}, {"quantity": "the fastest reaction's barrier from the bound molecule, in eV"}, {"quantity": "the fastest reaction's effective free-energy barrier G at 250 °C and 10 Pa, in eV, such that its rate for a site is (kT/h) exp(−G/kT)"}]}